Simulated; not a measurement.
{"formula": "CsPbI2Br", "space_group": "Pnma", "property": "relaxed structure and ground state", "method": {"name": "r²SCAN+D3", "program": "dft", "in_general": "The crystal is relaxed with density functional theory in a plane-wave PAW code, using r²SCAN+D3, with spin. That is r²SCAN, a meta-GGA functional, with the D3(BJ) correction for dispersion forces. DFT starts from a learned potential's guess (PET-MAD or PET-OMat) where that lies near the starting structure, and from the starting structure too where the guess goes far. A few collinear magnetic orders are tried wherever a moment survives, and the relaxation keeps the starting symmetry unless such an order lowers it. All this is at 0 K, for perfectly ordered crystals, without zero-point energy, spin–orbit coupling or a Hubbard U. D3 adds an attraction between pairs of atoms, whose strength goes by their elements and their numbers of neighbours. It is used with Becke–Johnson damping and without its three-body term. D4 has one, but its pair terms differ too, since they depend on charges and have other fitted numbers. In the binding between layers, chains or molecules, that difference outweighed the triples in about half of 38 crystals that we compared. For some elements the pairs' strength can change abruptly with the number of neighbours, which put steps of up to 75 meV per atom in the energies of their measured crystals as we scaled the cells. Such steps turned up with Cr, Mn, Fe, Co, Ni, Ge, Mo, Tc, Ru, Pd, In, Sn, W, Re, Tl and Pb, though seldom with some of them.", "caveats": ["Spin–orbit coupling, which is left out, may narrow this gap. In our tests on 186 insulators with lead, pooled over methods from PBE and r²SCAN to hybrids and G₀W₀, it took 0.3 eV off the gap in the median, and up to 1.4.", "The real perovskite has I and Br mixed. This is an ordered model of it."]}, "notes": ["The dispersion term of r²SCAN+D3 can change abruptly with an atom's number of neighbours. As we scaled measured crystals' cells, this put steps of up to 6 meV per atom in the energies of some with Pb. We didn't check this crystal or its elements' references for such a step. One could make its cell and energy wrong."], "values": {"volume_Å3_per_atom": 44.91, "density_g_per_cm3": 4.98, "formation_energy_eV_per_atom": -1.284, "band_gap_eV": 2.16, "least_direct_gap_eV": 2.16, "magnetic_order": "none"}, "structure": {"cell": {"a": 8.978, "b": 11.625, "c": 8.605}, "sites": [["Cs", "4c", 0.0783, 0.25, 0.505], ["Pb", "4a", 0, 0, 0], ["I", "8d", 0.2034, 0.548, 0.6993], ["Br", "4c", 0.4797, 0.25, 0.5867]], "relaxed_in": "r²SCAN+D3", "starting_structure": "a guess, made by putting Br on a third of the I sites of the black orthorhombic CsPbI3 from the Crystallography Open Database", "before_relaxation": {"space_group": "Pnma", "cell": {"a": 8.708, "b": 12.264, "c": 8.427}, "sites": [["Cs", "4c", 0.0616, 0.25, 0.4799], ["Pb", "4a", 0, 0, 0], ["I", "8d", 0.1987, 0.5327, 0.6955], ["Br", "4c", 0.497, 0.25, 0.5646]]}}, "notes_on_the_results": {"notes": ["Relaxed CsPbI₂Br: space group Pnma, 20 atoms in the primitive cell, 44.91 Å³ per atom, 4.98 g/cm³", "Neighbours: Cs has 2 Br at 3.62 and 3.67 Å and 6 I (2 at 3.87, 2 at 4.01 and 2 at 4.03 Å). Pb has 2 Br at 3.01 Å and 4 I at 3.22 Å [PbBr₂I₄ octahedron]. I has 2 Pb at 3.22 Å (150° apart) and 3 Cs (1 at 3.87, 1 at 4.01 and 1 at 4.03 Å). Br has 2 Pb at 3.01 Å (150° apart) and 2 Cs at 3.62 and 3.67 Å.", "DFT ends in this structure both from the starting structure and from a learned potential's guess.", "Formation energy: −1.284 eV per atom, from bcc Cs (space group Im-3m), fcc Pb (space group Fm-3m), solid I₂ (space group Cmce) and solid Br₂ (space group Cmce).", "Magnetism: no moments survive from a start with parallel spins.", "Band gap (r²SCAN+D3): 2.16 eV, direct, at Γ. Spin–orbit coupling, which is left out, may narrow this gap. In our tests on 186 insulators with lead, pooled over methods from PBE and r²SCAN to hybrids and G₀W₀, it took 0.3 eV off the gap in the median, and up to 1.4."]}, "run_times": {"this_calculation": ["The learned potential PET-MAD, first guess at the structure, which DFT may not use (20 atoms): 11 s on 4 vCPUs (AMD EPYC).", "r²SCAN+D3 single point, 2 runs (20 atoms, 18 k-points, spin-polarised): 40 to 42 s each on 4 vCPUs (AMD EPYC).", "r²SCAN+D3 relaxation, 2 runs (20 atoms): 17 s (18 k-points, 6 steps) and 20 s (54 k-points, 3 steps) on 16 vCPUs.", "r²SCAN+D3 relaxation (20 atoms, 8 k-points, 5 steps): 32 s on 4 vCPUs (AMD EPYC).", "r²SCAN+D3 single point with band energies (20 atoms, 18 k-points, bands at 47 k-points): 15 s on 16 vCPUs (AMD EPYC).", "r²SCAN+D3 single point with band energies (20 atoms, 18 k-points, bands at 4 k-points): 20 s on 4 vCPUs (AMD EPYC).", "s-dftd3, D3 dispersion energies at several volumes (20 atoms): 1 s on 4 vCPUs (AMD EPYC).", "Together these used 24 vCPU-minutes."]}}